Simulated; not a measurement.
{"formula": "Mg8Ir2Pd", "space_group": "Immm", "property": "relaxed structure and formation energy", "method": {"name": "r²SCAN", "program": "our DFT code", "known_error": "On alloys and other crystals with few anions or none in our tests, it missed measured formation enthalpies by 0.05 eV per atom and volumes by 1.5% on average. Its competing phases and elements may have used any of our builds. Put on one zero, their energies agreed within 0.13 meV per atom in nine of ten, but about one magnetic run in fifty ended in another state."}, "notes": ["A learned potential took the relaxation's first steps, and DFT finished it. No distortion of lower symmetry was looked for, except any that an order of spins or orbitals brings, so the crystal may be unstable against one.", "The values with spin–orbit coupling rest on a further run, with no atom moved. All the others leave it out. In our tests on six compounds, our DFT code and VASP differed by 0.01 eV per atom on average in the coupling's effect on the formation energy.", "The hull is built from a list of measured and predicted phases of these elements, in the same method. Most of those were relaxed by a learned potential and then loosely by DFT, which in a few left the potential's cell as it was.", "In our tests the cohesive energies of 22 transition metals missed by 0.4 eV per atom on average, and a compound carries its elements' errors in proportion.", "The states at the Fermi level are averaged over about 0.1 eV.", "A label such as Mg1 counts that element's sites, in the structure's order.", "The formation energy is relative to hcp Mg, fcc Ir and fcc Pd (ferromagnetic in r²SCAN, unlike the real metal; the moments lower that metal by about 10 meV per Pd atom).", "Our list of phases has no other structure of this formula, so none was compared."], "caution": "Some of these results are doubtful; see the notes after them.", "structure": {"cell": {"a": 4.377, "b": 7.052, "c": 12.696}, "sites": [["Mg", "4g", 0, 0.3072, 0], ["Mg", "4i", 0, 0, 0.1526], ["Mg", "8l", 0, 0.2192, 0.3419], ["Ir", "4j", 0.5, 0, 0.311], ["Pd", "2b", 0, 0.5, 0.5]], "relaxed_in": "r²SCAN", "before_relaxation": {"source": "a calculated one from the Alexandria database", "space_group": "C2/m", "cell": {"a": 14.916, "b": 4.513, "c": 6.501, "beta": 113.26}, "sites": [["Mg", "4i", 0.1265, 0, 0.4323], ["Mg", "4i", 0.1645, 0, 0.9125], ["Mg", "4i", 0.3225, 0, 0.7704], ["Mg", "4i", 0.4823, 0, 0.2622], ["Ir", "4i", 0.3134, 0, 0.3318], ["Pd", "2a", 0, 0, 0]]}}, "values": {"formation_energy_eV_per_atom": -0.356, "energy_above_hull_meV_per_atom": 43, "cohesive_energy_eV_per_atom": 3.27, "band_gap_eV": 0.0, "states_at_fermi_level_per_eV_per_atom": 0.4, "unenhanced_sommerfeld_coefficient_mJ_per_K2_per_mol_of_atoms": 0.93, "density_g_per_cm3": 5.81, "volume_Å3_per_atom": 17.81, "magnetic_order": "none", "formation_energy_with_spin_orbit_eV_per_atom": -0.343, "band_gap_with_spin_orbit_eV": 0.0, "states_at_fermi_level_with_spin_orbit_per_eV_per_atom": 0.39, "dimensions_of_bonding": 3, "is_polar": false, "nearest_neighbours_Å": {"Mg–Ir": 2.71, "Mg–Mg": 2.72, "Mg–Pd": 2.82}, "neighbours": {"Mg1": "7 Mg (1 at 2.72, 2 at 2.91 and 4 at 2.98 Å), 2 Ir at 2.76 Å and 2 Pd at 3.08 Å", "Mg2": "8 Mg (2 at 2.86, 2 at 2.91 and 4 at 2.95 Å), 2 Pd at 2.92 Å and 2 Ir at 2.97 Å [cuboctahedron]", "Mg3": "3 Ir (2 at 2.71 and 1 at 2.77 Å), 1 Pd at 2.82 Å and 8 Mg at 2.86 to 3.23 Å", "Ir": "10 Mg at 2.71 to 2.97 Å", "Pd": "12 Mg (4 at 2.82, 4 at 2.92 and 4 at 3.08 Å) [cuboctahedron]"}, "shortest_distances_of_other_pairs_Å": {"Ir–Pd": 3.95}, "lowest_mixture_of_other_formulas": [{"formula": "Mg3Ir", "space_group": "P6_3cm", "share_of_atoms": 0.727, "formation_energy_eV_per_atom": -0.35, "structure_is_from": "the Materials Project"}, {"formula": "Mg2Pd", "space_group": "Fd-3m", "share_of_atoms": 0.273, "formation_energy_eV_per_atom": -0.528, "structure_is_from": "the Materials Project"}], "energy_above_that_mixture_meV_per_atom": 43}, "notes_on_the_results": {"notes": ["The crystal's relaxation moved far from the starting structure.", "The crystal's relaxation began in space group C2/m with 11 atoms in the primitive cell, and ended within 0.03 Å of the higher symmetry of space group Immm.", "No lower state came from starting with parallel or opposed spins."]}, "run_times": {"relaxation_and_ground_state": ["The learned potential PET-MAD, first guess at the structure, which DFT may not use (11 atoms): 11 s on 4 vCPUs (AMD EPYC).", "Our DFT code, r²SCAN single point, 7 runs (11 atoms): from 12 s (192 k-points, light settings) to 29 s (480 k-points) on 4 vCPUs (AMD EPYC), summing to 2.2 min.", "Our DFT code, r²SCAN single point, 4 runs (22 atoms, spin-polarised, light settings): from 16 s (96 k-points) to 26 s (120 k-points) on 16 vCPUs (AMD EPYC), summing to 78 s.", "Our DFT code, r²SCAN relaxation, 3 runs (11 atoms): from 17 s (480 k-points, 6 steps) to 19 s (192 k-points, 8 steps) on 16 vCPUs (AMD EPYC), summing to 54 s.", "Our DFT code, r²SCAN single point with band energies (11 atoms, 243 k-points, bands at 193 k-points): 13 s on 16 vCPUs (AMD EPYC).", "Our DFT code, r²SCAN single point with density of states (11 atoms, 135 k-points, 1,080-point k-mesh for the density of states): 11 s on 16 vCPUs (AMD EPYC).", "Our DFT code, r²SCAN+SOC single point with density of states (11 atoms, 135 k-points, 1,080-point k-mesh for the density of states): 30 s on 16 vCPUs (AMD EPYC).", "Together these used 59 vCPU-minutes."]}}